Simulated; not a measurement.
{"formula": "Rb4Fe2O5", "space_group": "C2/c", "property": "band gap and magnetic moments under pressure", "method": {"name": "r²SCAN+U (U = 2.5 eV on Fe), from cells of slightly less and more volume with the shape and atoms relaxed, at 0 K", "program": "dft", "known_error": "In our tests of r²SCAN on nine mostly stiff crystals without moments, the gap's dE/d ln V was on average 1.0 eV from the measured one and its dE/dP 7 meV per GPa, though a soft crystal's error per GPa can be many times that, and those tests say nothing of a magnet's slopes."}, "notes": ["The remaining notes are on the crystal's structure and ground state.", "In our tests on oxides, the gap in r²SCAN with a U missed measured ones by 0.5 eV on average, and was about as often too wide as too narrow.", "r²SCAN+U can choose the wrong magnetic order, or give one to a crystal that really has none."], "caution": "The crystal's structure or ground state is in some doubt; see the notes after the results.", "structure": {"cell": {"a": 7.122, "b": 17.53, "c": 7.255, "beta": 104.42}, "sites": [["Rb", "4e", 0, 0.0216, 0.25], ["Rb", "4e", 0, 0.4632, 0.25], ["Rb", "8f", 0.1466, 0.3211, 0.6133], ["Fe", "8f", 0.1494, 0.1549, 0.9032], ["O", "4c", 0.25, 0.25, 0], ["O", "8f", 0.1284, 0.1481, 0.6324], ["O", "8f", 0.2172, 0.4228, 0.9578]], "relaxed_in": "r²SCAN+U (U = 2.5 eV on Fe)", "starting_structure": "a calculated one from the Materials Project"}, "values": {"gap_slope_with_pressure_meV_per_GPa": 46.4, "gap_slope_with_log_volume_eV": -1.82, "least_direct_gap_slope_with_log_volume_eV": -1.77, "log_moment_slope_with_log_volume": 0.07, "hydrostatic_bulk_modulus_GPa": 39.2}, "ground_state": {"method": "r²SCAN+U", "program": "dft", "energy_above_hull_meV_per_atom": 0, "band_gap_eV": 2.9, "magnetic_order": "antiferromagnetic"}, "notes_on_the_results": {"notes": ["With 2% less and more volume (steps of 0.02 in ln V), and the shape and atoms relaxed, in the same magnetic order, the pressure changes by +0.83 and −0.74 GPa, which is a bulk modulus of 39.2 GPa. Each 1% of volume changes a by 0.29%, b by 0.34% and c by 0.36%, and the angles too.", "The r²SCAN+U gap changes by +34 meV when squeezed and by −39 meV when stretched, so dE/d ln V is −1.82 eV and dE/dP is 46.4 meV per GPa.", "The least direct gap changes by +33 meV when squeezed and by −37 meV when stretched, so its dE/d ln V is −1.77 eV and its dE/dP is 45.0 meV per GPa.", "The integral of the spin density's size, which is 0.83 μB per atom, changes by −0.14% when squeezed and by +0.13% when stretched, so d ln m/d ln V is 0.07.", "The remaining notes are on the crystal's structure and ground state.", "Learned potentials relaxed some other structures of this formula and put them higher, and DFT didn't calculate them, so one may still be lower."]}, "run_times": {"this_property": ["r²SCAN+U relaxation in a fixed cell, 9 runs (22 atoms, 108 k-points, spin-polarised): from 61 s (2 steps) to 2.2 min (5 steps) on 16 vCPUs (AMD EPYC), summing to 14 min.", "r²SCAN+U single point with band energies, 3 runs (22 atoms, 108 k-points, spin-polarised): from 47 s (bands at 30 k-points) to 64 s (bands at 33 k-points) on 16 vCPUs (AMD EPYC), summing to 2.7 min.", "Together these used 4.5 vCPU-hours."]}}